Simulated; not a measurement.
{"formula": "La2W2O9", "space_group": "P-1", "property": "point defect", "of": {"defect": "N on O's site", "site": ["O", "2i", 0.4873, 0.1542, 0.7233]}, "method": {"name": "HSE06 supercell at one k-point, with the atoms held where r²SCAN left them after a search in PBEsol, and corrected for its size", "program": "VASP 6.6.1, with our DFT code for the band gap and the permittivities, and pydefect 0.10.1 for the correction", "known_error": "Only two deep acceptors' levels were checked, which were 0.06 and 0.13 eV deeper than measured."}, "notes": ["The remaining notes are on the crystal's structure and ground state.", "In a wide-gap oxide of Ti, V, Nb, Ta, Mo or W, the gap in r²SCAN is typically 0 to 15% below the measured edge of absorption, by our tests."], "caution": "Some of these results are doubtful; see the notes after them.", "structure": {"cell": {"a": 7.048, "b": 7.292, "c": 7.304, "alpha": 70.42, "beta": 83.41, "gamma": 84.98}, "sites": [["La", "2i", 0.124, 0.4123, 0.2708], ["La", "2i", 0.3427, 0.8486, 0.742], ["W", "2i", 0.2219, 0.9385, 0.2711], ["W", "2i", 0.3435, 0.3543, 0.7971], ["O", "2i", 0.0091, 0.0955, 0.2288], ["O", "2i", 0.1581, 0.7459, 0.4909], ["O", "2i", 0.1545, 0.354, 0.65], ["O", "2i", 0.1818, 0.5282, 0.9038], ["O", "2i", 0.2275, 0.8181, 0.0887], ["O", "2i", 0.3127, 0.0899, 0.4166], ["O", "2i", 0.3564, 0.1973, 0.0544], ["O", "2i", 0.4786, 0.4649, 0.292], ["O", "2i", 0.4873, 0.1542, 0.7233]], "relaxed_in": "r²SCAN", "starting_structure": "a measured one from the Crystallography Open Database"}, "values": {"host_band_gap_eV": 4.49, "stable_charges": [3, 2, 1, -1], "further_charges_may_be_stable": true, "transition_levels": [{"charges": "+3/+2", "above_valence_band_eV": 1.64, "below_conduction_band_eV": 2.85}, {"charges": "+2/+1", "above_valence_band_eV": 1.7, "below_conduction_band_eV": 2.79}, {"charges": "+1/-1", "above_valence_band_eV": 2.18, "below_conduction_band_eV": 2.3}]}, "ground_state": {"method": "r²SCAN", "program": "our DFT code", "energy_above_hull_meV_per_atom": 0, "magnetic_order": "none"}, "notes_on_the_results": {"notes": ["Charges from +3 to −1 were calculated, in a supercell of 78 atoms whose images lie 9.7 Å apart. There, at one mean-value k-point, away from Γ, VASP relaxed 16 defect structures with PBEsol, and then, with r²SCAN, the best at each charge that the defect held. A relaxation stops, often at its first step in the second functional, once it is predicted to gain under 4 meV more in the first or 8 meV in the second, and that gain is counted. One that runs out of steps may have up to 50 meV left. The size correction (after Kumagai and Oba) uses a static permittivity of 15 to 39 by axis. Of three sites it is on the one that is lowest at a charge of −1, by 0.07 and 0.35 eV in PBEsol. Its other charges were started only there, and on another site its levels may differ. Of the nine sites that O has, only three were calculated.", "VASP then ran HSE06 on six of the defect's structures and on the perfect cell, with the atoms held. Those are the states that were stable in r²SCAN or might become so, and the hybrid hasn't tested any other charge. The valence-band top is the perfect cell's highest level, moved by r²SCAN's step from its k-point to the true top, and the gap of 4.5 eV is HSE06's by our DFT code. These values leave out spin–orbit coupling, which narrows the ground state's gap by 0.02 eV.", "As the Fermi level rises through the gap, the defect's charge goes from +3 to +2, then +1, then −1. (+3/+2) lies 1.64 eV above the valence-band top and 2.85 eV below the conduction-band bottom. (+2/+1) lies 1.70 eV above the valence-band top and 2.79 eV below the conduction-band bottom. (+1/−1) lies 2.18 eV above the valence-band top and 2.30 eV below the conduction-band bottom. It takes more than one electron at once (negative U), and there the charge 0 lies 0.39 eV higher.", "Counting from the valence-band top, the study from r²SCAN's energies, in the same gap, has (+3/+2) at 1.43 eV; (+2/+1) at 1.62 eV; (+1/−1) at 2.07 eV.", "At a charge of −1, it has 2 W at 1.82 to 2.03 Å and 1 La at 2.48 Å, where O had 2 W at 1.89 to 2.10 Å and 1 La at 2.49 Å. At a charge of +1, it has 1 O at 1.48 Å, 2 W at 1.93 to 2.23 Å and 1 La at 2.56 Å, where O had 2 W at 1.89 to 2.10 Å and 1 La at 2.49 Å, and lies 0.5 Å off the site. At a charge of +2, with one unpaired electron and 83% of the atoms' spin on one N and one O, it has 1 O at 1.34 Å and 1 W at 2.02 Å, where O had 2 W at 1.89 to 2.10 Å and 1 La at 2.49 Å (of which 1 La is now 2.74 Å away and 1 W is now 2.37 Å away), and lies 0.3 Å off the site, and one O atom has moved 1.0 Å towards the defect's site. At a charge of +3, it has 2 O at 1.42 Å and 2 W at 2.07 to 2.22 Å, where O had 2 W at 1.89 to 2.10 Å and 1 La at 2.49 Å (of which 1 La is now 3.08 Å away), and lies 0.7 Å off the site, and one O atom has moved 1.1 Å towards the defect's site.", "At a charge of +3, HSE06 leaves a force of 0.8 eV/Å, net of any in the perfect cell, on an atom, so that state might gain up to some tenths of an eV by relaxing.", "No charge more positive than +3 was calculated, though it may reach one, so a level may be missing. Only the nearest neighbours are listed, so longer bonds may be left out.", "The charge +2 is stable by only 0.03 eV, which is within this method's error, so it may not be stable at all. In such a compound of W, HSE06's gap may be too wide as well as too narrow, and the levels' depths err with it.", "Another form of this crystal is 4 meV per atom lower, so this one may be unstable to a distortion that this supercell can't hold."]}, "run_times": {"this_property": ["Our DFT code, r²SCAN single point (26 atoms, 36 k-points): 26 s on 4 vCPUs (Intel Xeon Platinum 8259CL).", "Our DFT code, HSE06 single point with band energies (26 atoms, 3×3×3 k-mesh, bands at 1 k-point): 2.2 min on 16 vCPUs (AMD EPYC).", "Our DFT code, r²SCAN single point with band energies (26 atoms, 60 k-points, bands at 4 k-points): 65 s on 4 vCPUs (Intel Xeon Platinum 8259CL).", "Our DFT code, r²SCAN DFPT Γ-point phonons, permittivity and Born charges with their ground state (26 atoms, 36 k-points, further k-points of its own for the field's response): 6 s on one H100 GPU.", "pydefect, finite-size charge corrections, 26 runs: 2 to 4 s each on 4 vCPUs, summing to 70 s.", "Its runs, timed or not, include those on the perfect crystal, and the semilocal search for the defect's structures."]}}